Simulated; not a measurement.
{"formula": "SrCu2SiSe4", "space_group": "I222", "property": "Seebeck coefficient against doping and temperature", "of": {"carriers": "holes"}, "method": {"name": "Boltzmann equation at a constant relaxation time, on HSE06's bands with spin–orbit coupling, as our own script fitted them to its levels and r²SCAN's", "program": "The DFT code and BoltzTraP2 26.3.1", "known_error": "In our tests on 16 doped crystals with gaps under 1 eV in r²SCAN, it missed 66 measured coefficients by 20 μV/K in the median, and nine in ten by under 70."}, "notes": ["BoltzTraP2 interpolated the bands from 112 k-points that symmetry leaves distinct, and misses further points near the edges by about 1 meV.", "Each mass is that of one parabolic band with as many holes and the same conductivity or Seebeck coefficient.", "The values without an axis are for grains of all orientations side by side.", "While one sign of carrier conducts, the coefficient depends on how the relaxation time changes with energy, and not on its length. The second set of values has scattering in proportion to the density of states, which in doped crystals missed measurements by more, nearly always falling short, and sometimes had the wrong sign.", "The highest power factor is sought among the dopings of 10¹⁷ to 10²¹ per cm³ that give the coefficient the carriers' own sign, and leave the Fermi level within 0.5 eV of the gap.", "Doping only moves the Fermi level in the static crystal's bands, which is crude at 10²¹ per cm³. Phonon drag and polarons are left out, and whether the crystal can be so doped or so heated isn't calculated.", "The remaining notes are on the crystal's structure and ground state.", "r²SCAN puts Cu's and Ag's filled d levels too high, so such a compound's gap is typically 0.6 to 1.1 eV too narrow, and can close."], "caution": "Some of these results are doubtful; see the notes after them.", "values": {"net_doping_per_cm3": [1e+18, 1e+19, 1e+20, 1e+21], "seebeck_coefficient_microvolt_per_K": {"300 K": [378, 190, 59, null], "600 K": [470, 276, 110, null], "900 K": [526, 330, 151, null]}, "seebeck_coefficient_with_scattering_by_density_of_states_microvolt_per_K": {"300 K": [327, 145, 32, null], "600 K": [416, 224, 67, null], "900 K": [468, 273, 98, null]}, "seebeck_coefficient_by_axis_microvolt_per_K": {"a": {"300 K": [381, 193, 61, null], "600 K": [475, 281, 115, null], "900 K": [532, 336, 158, null]}, "b": {"300 K": [378, 190, 58, null], "600 K": [469, 275, 108, null], "900 K": [524, 327, 148, null]}, "c": {"300 K": [376, 188, 57, null], "600 K": [468, 274, 108, null], "900 K": [523, 327, 149, null]}}, "conductivity_over_relaxation_time_1e18_per_ohm_m_s": {"300 K": [0.07, 0.69, 6.2, null], "600 K": [0.065, 0.65, 5.9, null], "900 K": [0.061, 0.61, 5.6, null]}, "conductivity_over_relaxation_time_by_axis_1e18_per_ohm_m_s": {"a": {"300 K": [0.048, 0.48, 4.5, null], "600 K": [0.046, 0.46, 4.4, null], "900 K": [0.045, 0.44, 4.3, null]}, "b": {"300 K": [0.1, 1.0, 8.9, null], "600 K": [0.095, 0.94, 8.6, null], "900 K": [0.088, 0.88, 8.1, null]}, "c": {"300 K": [0.059, 0.58, 5.1, null], "600 K": [0.055, 0.54, 4.9, null], "900 K": [0.051, 0.5, 4.6, null]}}, "undoped_seebeck_coefficient_microvolt_per_K": {"600 K": -45, "900 K": -33}, "undoped_seebeck_coefficient_with_scattering_by_density_of_states_microvolt_per_K": {"600 K": -130, "900 K": -97}, "undoped_seebeck_coefficient_by_axis_microvolt_per_K": {"a": {"600 K": -279, "900 K": -192}, "b": {"600 K": 346, "900 K": 245}, "c": {"600 K": -267, "900 K": -196}}, "undoped_conductivity_over_relaxation_time_1e18_per_ohm_m_s": {"600 K": 8.1e-06, "900 K": 0.001}, "undoped_conductivity_over_relaxation_time_by_axis_1e18_per_ohm_m_s": {"a": {"600 K": 7e-06, "900 K": 0.0009}, "b": {"600 K": 8.9e-06, "900 K": 0.0011}, "c": {"600 K": 8.2e-06, "900 K": 0.001}}, "undoped_carriers_of_each_sign_per_cm3": {"600 K": 61000000000000.0, "900 K": 7900000000000000.0}, "fermi_level_below_the_valence_band_top_eV": {"300 K": [-0.05, 0.02, 0.17, null], "600 K": [-0.15, -0.03, 0.16, null], "900 K": [-0.28, -0.1, 0.13, null]}, "conductivity_mass_in_electron_masses": {"300 K": [0.4, 0.41, 0.46, null], "600 K": [0.43, 0.44, 0.47, null], "900 K": [0.46, 0.46, 0.5, null]}, "seebeck_mass_in_electron_masses": {"300 K": [0.41, 0.41, 0.43, null], "600 K": [0.42, 0.42, 0.43, null], "900 K": [0.43, 0.43, 0.44, null]}, "highest_power_factor_over_relaxation_time_1e10_W_per_m_K2_s": {"300 K": 2.7, "600 K": 7.3, "900 K": 13}, "doping_at_that_power_factor_per_cm3": {"300 K": 2e+19, "600 K": 7e+19, "900 K": 1e+20}, "seebeck_coefficient_at_that_power_factor_microvolt_per_K": {"300 K": 129, "600 K": 135, "900 K": 141}, "gap_of_these_bands_eV": 1.31}, "structure": {"cell": {"a": 6.501, "b": 7.235, "c": 8.02}, "sites": [["Sr", "2a", 0, 0, 0], ["Cu", "4j", 0, 0.5, 0.1636], ["Si", "2c", 0, 0, 0.5], ["Se", "8k", 0.2045, 0.1816, 0.6646]], "relaxed_in": "r²SCAN", "starting_structure": "a calculated one, made by putting other elements into a structure from the Materials Project or the Crystallography Open Database and relaxing it with the learned potential PET-OMat"}, "ground_state": {"method": "r²SCAN", "program": "dft", "energy_above_hull_meV_per_atom": 45, "magnetic_order": "none"}, "notes_on_the_results": {"notes": ["The bands are r²SCAN's, corrected by a fit to HSE06's own levels at 38 k-points. Near the edges the fit misses a point that is left out of it by about 1 meV, on average.", "The bands have a gap of 1.31 eV, against a gap of 0.65 eV in r²SCAN with spin–orbit coupling.", "Within 0.3 eV of their top, the valence bands have maxima at the zone-boundary point k = (0, 0, 1) (one valley). Here k is in the reciprocal axes of the conventional cell. Valleys with a barrier of under 15 meV between them count as one.", "The undoped values hang on the gap, and the coefficient above all on the assumption that electrons and holes have the same relaxation time. At 600 and 900 K they hold only for a perfect crystal, since a real one's defects can outnumber so few carriers. At 600 K the coefficient can be tens of μV/K off, since the sums count no state over 18 kT from the Fermi level. At 300 K the gap is too wide for the sums to give them.", "A null Seebeck coefficient at one doping is where the Fermi level would lie over 0.5 eV beyond the gap, which wasn't calculated.", "The remaining notes are on the crystal's structure and ground state.", "Another structure of this formula, one from our own calculations in space group Ama2, lies 42 meV per atom below the crystal."]}, "run_times": {"this_property": ["r²SCAN+SOC single point with band energies, 5 runs (8 atoms, 96 k-points): from 7 s (bands at 8 k-points) to 16 s (bands at 55 k-points) on 16 vCPUs (AMD EPYC), summing to 56 s.", "Gaussian-process model of a hybrid's correction to the bands, 3 runs: 1 to 2 s each on 4 vCPUs (AMD EPYC), summing to 4 s.", "HSE06+SOC single point with band energies, 2 runs (8 atoms, 3×3×3 k-mesh, light settings): 75 s (bands at 12 k-points) and 2.0 min (bands at 18 k-points) on 16 vCPUs (AMD EPYC).", "BoltzTraP2, band interpolation and Boltzmann transport (8 atoms, 6 bands, 112 irreducible k-points): 5 s on 4 vCPUs (AMD EPYC).", "BoltzTraP2, band interpolation and search for valleys (8 atoms, 6 bands, 112 irreducible k-points): 3 s on 4 vCPUs (AMD EPYC).", "Together these used 69 vCPU-minutes."]}}